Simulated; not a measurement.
{"formula": "Cs2Ag2TiTe4", "space_group": "C222", "property": "refractive index and optical absorption", "method": {"name": "r²SCAN+rVV10 by independent particles, moved to HSE06's gap, without excitons, local fields, phonons or spin–orbit coupling", "program": "dft", "known_error": "In our tests on 54 crystals with direct gaps over 1.2 eV, it missed the refractive index measured below the gap by 3% on average, while Abbe numbers were about a quarter too high, and absorption near the edge was often only half the measured."}, "notes": ["If p, d or f levels of Te form a band edge, spin–orbit coupling mixes them, which can brighten a weak or forbidden transition, though not one that parity forbids, and can shrink the spread between polarisations.", "The onsets share the error of HSE06's gap. In our tests on nine compounds of Cu with an early transition metal, HSE06 was usually too wide, by 0.3 eV on average, and in two such oxides of Ag it was within 0.25.", "Coordinates of k are in the reciprocal axes of the conventional cell.", "The remaining notes are on the crystal's structure and ground state.", "r²SCAN+rVV10 puts Cu's and Ag's filled d levels too high, so such a compound's gap is typically 0.6 to 1.1 eV too narrow, and can close."], "caution": "Some of these results are doubtful; see the notes after them.", "values": {"refractive_index_at_long_wavelengths": 2.54, "electronic_permittivity": 6.46, "refractive_index_at_589_nm": 3.05, "refractive_index_at_589_nm_by_polarisation": {"along a": 3.14, "along b": 3.01, "along c": 3.0}, "birefringence_at_long_wavelengths": 0.046, "birefringence_at_589_nm": 0.137, "abbe_number": null, "onset_of_direct_absorption_at_1_per_μm_eV": 2.17, "onset_above_band_gap_eV": 0.6, "onset_of_direct_absorption_at_10_per_μm_eV": 2.43, "direct_absorption_at_589_nm_per_μm": 0.62, "efficiency_of_an_ideal_solar_cell_0.5_μm_thick_by_direct_absorption_percent": 14.1}, "structure": {"cell": {"a": 6.501, "b": 15.017, "c": 6.483}, "sites": [["Cs", "4k", 0.25, 0.25, 0.2655], ["Ag", "2a", 0, 0, 0], ["Ag", "2c", 0.5, 0, 0.5], ["Ti", "2b", 0, 0.5, 0], ["Te", "8l", 0.2324, 0.3955, 0.7692]], "relaxed_in": "r²SCAN+rVV10", "starting_structure": "a calculated one, made by putting other elements into a structure from the Materials Project or the Crystallography Open Database and relaxing it with the learned potential PET-OMat"}, "ground_state": {"method": "r²SCAN+rVV10", "program": "dft", "energy_above_hull_meV_per_atom": 0, "magnetic_order": "none"}, "notes_on_the_results": {"notes": ["Every transition is moved up by 0.56 eV, which makes the least direct gap 1.97 eV, as in HSE06. The band gap in HSE06 is 1.57 eV, and without phonons nothing is absorbed between the two.", "The transition across r²SCAN+rVV10's least direct gap, at the zone-boundary point k = (0, 0, 0.5), is weak: its Kane energy 2|p|²/m is 0.12 eV, as a mean over polarisations (0.37 along a, 0.00 along b and 0.00 along c). The first transition at that point whose mean Kane energy is 1 eV or more lies 1.51 eV higher.", "Some polarisation reaches 1 per μm at 2.03 eV, and at 2.38 eV all of them do, a spread of 0.35 eV. By axis, it is first reached at 2.03 eV along a, 2.28 eV along b and 2.38 eV along c.", "Up to 9 eV, the mean ε₂, smoothed by 0.1 eV, has peaks of 8.5 at 2.8 eV, 6.6 at 4.6 eV and 6.8 at 6.1 eV.", "Light of 589 nm lies above the direct gap, so the index there is the real part of a complex one, which we haven't tested and which can change fast with the wavelength. The mean index rises by 0.4378 from 656 to 486 nm, for an Abbe number of 4.7, which doesn't count, since the crystal absorbs at or near those wavelengths.", "Sunlight (AM1.5G) offers 26.6 mA/cm² above the band gap of 1.57 eV, of which a film 500 nm thick on a mirror, with no reflection at its front, absorbs 12.2 by direct transitions. With only the radiative loss of a perfect absorber with that gap, a film's efficiency would be 14.1%. With so indirect a gap a real film also absorbs with a phonon's help, as silicon does, and could be far more efficient."]}, "run_times": {"this_property": ["HSE06 single point with band energies (9 atoms, 48 k-points, bands at 6 k-points): 65 s on 16 vCPUs (Intel Xeon).", "r²SCAN+rVV10 single point with independent-particle optics (9 atoms, 75 k-points, 126 bands, k·p interpolation between the k-points): 2.9 min on 4 vCPUs (Intel Xeon).", "r²SCAN+rVV10 single point with independent-particle optics (9 atoms, 75 k-points, 1 k-point for the optics, 21 empty bands): 1.7 min on 4 vCPUs (Intel Xeon).", "Together these used 36 vCPU-minutes."]}}